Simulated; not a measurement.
{"formula": "Ag3AsS4", "space_group": "Pmn2_1", "property": "self-trapping of a carrier as a small polaron", "of": {"carrier": "electron"}, "method": {"name": "r²SCAN supercell at one k-point, searched from several distortions in PBEsol, with the carrier's self-interaction avoided by taking its energy from an orbital of the distorted, neutral cell and its forces from a run with a twentieth of it, and corrected for the cell's size", "program": "VASP 6.6.1, with our DFT code for the permittivities, and pydefect 0.10.1 for the correction", "known_error": "In 34 cases in oxides and halides, of which only three were free holes, it agreed with measurement on whether a carrier traps itself."}, "notes": ["A starting distortion around a single atom was calculated for Ag and As, and for no other element.", "Only a few of the crystal's bonds and sites were distorted, so a trap elsewhere isn't ruled out.", "The remaining notes are on the crystal's structure and ground state.", "r²SCAN puts Cu's and Ag's filled d levels too high, so such a compound's gap is typically 0.6 to 1.1 eV too narrow, and can close."], "values": {"trapping_energy_eV": 0.0}, "structure": {"cell": {"a": 7.817, "b": 6.987, "c": 6.615}, "sites": [["Ag", "2a", 0, 0.1495, 0], ["Ag", "4b", 0.2327, 0.3096, 0.46], ["As", "2a", 0, 0.8143, 0.4792], ["S", "2a", 0, 0.1029, 0.6101], ["S", "2a", 0, 0.8132, 0.1485], ["S", "4b", 0.2294, 0.6592, 0.5839]], "relaxed_in": "r²SCAN", "starting_structure": "a measured one from the Crystallography Open Database"}, "ground_state": {"method": "r²SCAN", "program": "our DFT code", "energy_above_hull_meV_per_atom": 0, "magnetic_order": "none"}, "notes_on_the_results": {"notes": ["The supercell has 48 atoms, and its images lie 9.6 Å apart. In that cell, at one mean-value k-point, away from Γ, VASP relaxed four starting distortions with PBEsol, in which none bound the electron, and then the likeliest that hadn't stayed localised with r²SCAN. In r²SCAN, at that k-point, the undistorted cell's lowest empty orbital is 60% on S, 21% on Ag and 19% on As, counting only what lies within spheres about the atoms, which would miss much of it if it is s-like.", "No self-trapped electron was found. Held on and around one S (one with 3 Ag and 1 As neighbours), it costs 0.27 eV more than a free electron at the conduction-band bottom, and is on the verge of spreading out. So the trapping energy is given as 0. A large polaron, wider than the cell, isn't ruled out."]}, "run_times": {"this_property": ["Our DFT code, r²SCAN single point (16 atoms, 36 k-points): 10 s on 4 vCPUs (AMD EPYC).", "Our DFT code, r²SCAN DFPT Γ-point phonons, permittivity and Born charges with their ground state (16 atoms, 72 k-points, 294-point k-mesh for the density and further k-points of its own for the field's response): 5.4 min on 16 vCPUs (AMD EPYC).", "pydefect, finite-size charge corrections, 2 runs: 3 s each on 4 vCPUs (AMD EPYC)."]}}